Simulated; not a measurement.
{"formula": "Y4GeTe4", "space_group": "C2/m", "property": "point defect", "of": {"defect": "F on Te's site", "site": ["Te", "4i", 0.3987, 0, 0.5952]}, "method": {"name": "HSE06 supercell at one k-point, with the atoms held where r²SCAN+rVV10 left them after a search in PBEsol, and corrected for its size", "program": "VASP 6.6.1, with our DFT code for the band gap and the permittivities, and pydefect 0.10.1 for the correction", "known_error": "Twenty donors' levels were 0.13 eV from measured ones on average, but the eight deeper than 0.1 eV were 0.3 off and the worst 1.2; those tests had no host whose gap r²SCAN closes."}, "notes": ["A shallow level's depth isn't the hybrid's own, since the model takes its mass and permittivity from the study in r²SCAN."], "caution": "Some of these results are doubtful; see the notes after them.", "values": {"host_band_gap_eV": 0.17, "stable_charges": [1, 0], "transition_levels": [{"charges": "+1/0", "above_valence_band_eV": 0.17, "below_conduction_band_eV": 0.0, "kind": "shallow donor"}]}, "structure": {"cell": {"a": 14.326, "b": 4.29, "c": 10.53, "beta": 120.02}, "sites": [["Y", "4i", 0.1922, 0, 0.2917], ["Y", "4i", 0.4102, 0, 0.0944], ["Ge", "2a", 0, 0, 0], ["Te", "4i", 0.1945, 0, 0.7979], ["Te", "4i", 0.3987, 0, 0.5952]], "relaxed_in": "r²SCAN+rVV10", "starting_structure": "a guess, made by putting other elements into another crystal's structure, and relaxing or resizing it with learned potentials"}, "ground_state": {"method": "r²SCAN+rVV10", "program": "our DFT code", "energy_above_hull_meV_per_atom": 0, "magnetic_order": "none"}, "notes_on_the_results": {"notes": ["Charges from +1 to −1 were calculated, in a supercell of 54 atoms whose images lie 11.3 Å apart. There, at one mean-value k-point, away from Γ, VASP relaxed twelve defect structures with PBEsol, and then, with r²SCAN+rVV10, the best at each charge that the defect held. A relaxation stops, often at its first step in the second functional, once it is predicted to gain under 4 meV more in the first or 8 meV in the second, and that gain is counted. One that runs out of steps may have up to 50 meV left. The size correction (after Kumagai and Oba) uses a static permittivity of 17 to 24 by axis, from our DFT code's perturbation theory with r²SCAN. That functional gives this crystal next to no gap, so the permittivity is a rough one, from a coarse k-mesh that avoids the points of high symmetry. Of two sites it is on the one that is lowest at a charge of +1, by 0.45 eV in PBEsol. Its other charges were started only there, and on another site its levels may differ.", "VASP then ran HSE06 on two of the defect's structures and on the perfect cell, with the atoms held. Those are the states that were stable in r²SCAN or might become so, and the hybrid hasn't tested any other charge. The valence-band top is the perfect cell's highest level, moved by r²SCAN's step from its k-point to the true top, and the gap of 0.2 eV is HSE06's by our DFT code. Spin–orbit coupling is left out, and may narrow that gap by up to a few tenths of an eV.", "As the Fermi level rises through the gap, the defect's charge goes from +1 to 0. (+1/0) is shallow: no deeper state of its electron was found, and a hydrogen-like model with a calculated band mass of 0.25 free-electron masses binds it by under 0.01 eV. No negative state was found to be stable in the gap.", "Counting from the valence-band top, the study from r²SCAN+rVV10's energies, in the same gap, has (+1/0) shallow, under 0.01 eV from the conduction-band bottom by a hydrogen-like model.", "At a charge of +1, it has 3 Y at 2.37 to 2.43 Å, where Te had 4 Y at 3.04 to 3.08 Å (of which 1 Y is now 4.04 Å away), and lies 1.1 Å off the site.", "In HSE06 some of the charge is in a band at a charge of 0, so that state is left out.", "At a charge of −1 the extra electrons spread widely from each of the search's usual starting structures that settled in PBEsol, whose conduction band lies too low. So four distorted starting structures were relaxed again at a k-point where that band lies 0.29 eV higher. None gave a settled structure with those electrons localised in the gap. A DX centre isn't ruled out.", "These further numbers aren't settled. A state at a charge of 0 isn't counted, since some of the charge is in a band. If it is counted, then by HSE06's own states, at +1 and 0, (+1/0) lies 0.11 eV inside the conduction band. The energy of so spread an electron depends on the cell. At its one k-point, the perfect crystal's lowest empty level lies 0.24 eV above the conduction-band bottom, and the electron gains up to 0.08 eV by exchange with itself.", "With so narrow a gap in r²SCAN the bands are far from parabolic, so the band mass is rough, and so is a shallow level's depth. Only the nearest neighbours are listed, so longer bonds may be left out.", "In r²SCAN+rVV10 the crystal's bands meet or nearly do, so its step to the valence-band top is rough.", "The remaining notes are on the crystal's structure and ground state.", "The ground state's bands, in r²SCAN+rVV10, touch or overlap only slightly, and that functional can close a real gap."]}, "run_times": {"this_property": ["Our DFT code, r²SCAN single point (9 atoms, 36 k-points): 16 s on 4 vCPUs (Intel Xeon).", "Our DFT code, r²SCAN single point (9 atoms, 300 k-points): 16 s on 16 vCPUs (Intel Xeon).", "Our DFT code, r²SCAN single point with band energies, 2 runs (9 atoms, 180 k-points): 9 s (bands at 27 k-points) and 21 s (bands at 233 k-points) on 16 vCPUs.", "Our DFT code, r²SCAN single point with band energies (9 atoms, 81 k-points, bands at 4 k-points): 22 s on 4 vCPUs (Intel Xeon).", "Our DFT code, HSE06 single point with band energies, 2 runs (9 atoms, 81 k-points, bands at 5 k-points): 3.5 to 4.8 min each on 16 vCPUs.", "Our DFT code, r²SCAN DFPT permittivity and Born charges with their ground state (9 atoms, 30 k-points): 2.5 min on 16 vCPUs (Intel Xeon).", "Our DFT code, r²SCAN DFPT Γ-point phonons with their ground state (9 atoms, 30 k-points): 4.7 min on 16 vCPUs (AMD EPYC).", "pydefect, finite-size charge corrections, 11 runs: 2 to 4 s each on 4 vCPUs, summing to 30 s.", "Its runs, timed or not, include those on the perfect crystal, and the semilocal search for the defect's structures."]}}